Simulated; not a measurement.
{"formula": "Nb14MoIr", "space_group": "P4/mmm", "property": "electric field gradients and quadrupole couplings", "method": {"name": "r²SCAN", "program": "dft", "known_error": "These runs use's own PAW data, which differ from the ground state's."}, "notes": ["The gradients are for atoms at rest. Vzz is the tensor's principal value of largest size. A coupling is the size of eQVzz/h, for the isotope's tabulated quadrupole moment Q (Stone, IAEA, INDC(NDS)-0833, 2021). A site's number counts its element's sites in the structure's order.", "Spin–orbit coupling is left out, which can move the gradients at and beside Ir. In our tests it moved some heavy elements' by next to nothing, and Bi's in Bi₂Se₃ by over half."], "caution": "Some of these results are doubtful; see the notes after them.", "values": {"sites": {"Nb1": {"Vzz_1e21_V_per_m2": null}, "Nb2": {"Vzz_1e21_V_per_m2": 6.53, "asymmetry": 0.0, "isotope": "93Nb", "quadrupole_coupling_size_MHz": 50.5, "highest_NQR_line_MHz": 8.42}, "Nb3": {"Vzz_1e21_V_per_m2": 6.59, "asymmetry": 0.01, "isotope": "93Nb", "quadrupole_coupling_size_MHz": 51.0, "highest_NQR_line_MHz": 8.5}, "Nb4": {"Vzz_1e21_V_per_m2": null}, "Nb5": {"Vzz_1e21_V_per_m2": -2.44, "asymmetry": 0.71, "isotope": "93Nb", "quadrupole_coupling_size_MHz": 18.9, "highest_NQR_line_MHz": 3.01}, "Mo": {"Vzz_1e21_V_per_m2": null}, "Ir": {"Vzz_1e21_V_per_m2": 0.37, "asymmetry": 0.0, "Vzz_axis": "along c", "isotope": "191Ir", "quadrupole_coupling_size_MHz": 7.23, "highest_NQR_line_MHz": 3.62}}}, "structure": {"cell": {"a": 6.527, "c": 6.567}, "sites": [["Nb", "1a", 0, 0, 0], ["Nb", "1c", 0.5, 0.5, 0], ["Nb", "2e", 0, 0.5, 0.5], ["Nb", "2f", 0, 0.5, 0], ["Nb", "8r", 0.2496, 0.2496, 0.2545], ["Mo", "1b", 0, 0, 0.5], ["Ir", "1d", 0.5, 0.5, 0.5]], "relaxed_in": "r²SCAN", "starting_structure": "a calculated one from the Alexandria database"}, "ground_state": {"method": "r²SCAN", "program": "dft", "energy_above_hull_meV_per_atom": 3, "magnetic_order": "none"}, "notes_on_the_results": {"notes": ["In 10²¹ V/m², Vzz comes out as +0.33 (asymmetry 0.00) at Nb1, −0.31 (asymmetry 0.06) at Nb4 and −0.23 (asymmetry 0.00) at Mo. That isn't given as a value, since it changes much with the k-points.", "At Ir, a coarser mesh of k-points changes the gradient by 10%.", "By Löwdin's projections in the DFT code, Ir's d orbitals hold 7.80 electrons, and dxy + dx²−y² − (dxz + dyz)/2 − dz² is 0.00, with z along the axis of Vzz. These counts move charge from anions to cations, so they compare only between sites with like neighbours, and to about 0.03 electron. A positive imbalance makes Vzz more positive, but uneven p orbitals, which aren't counted, often outweigh it.", "The gradient at Ir is less sure than the known error says.", "At Nb2, Nb3 and Nb5, a coarser mesh of k-points may change the gradient by up to a quarter, or by 0.04 × 10²¹ V/m² where it is small."]}, "run_times": {"this_property": ["r²SCAN single point with electric field gradients (16 atoms, 686 k-points): 59 s on 4 vCPUs (Intel Xeon).", "r²SCAN single point with electric field gradients on a coarser k-mesh as a check (16 atoms, 320 k-points): 45 s on 4 vCPUs (Intel Xeon).", "r²SCAN single point (16 atoms, 700 k-points): 28 s on 16 vCPUs (Intel Xeon).", "Together these used 14 vCPU-minutes."]}}